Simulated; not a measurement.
{"formula": "Au3Sn4As", "space_group": "Cmmm", "property": "plasma frequency and Fermi velocity", "method": {"name": "r²SCAN", "program": "The DFT code and BoltzTraP2 26.3.1", "known_error": "In our tests on 28 metals, its plasma frequencies missed the measured ones by 13% in the median and were mostly too high, most of all in the magnets Fe and FeSn, at 1.7 and 2.6 times the measured."}, "notes": ["BoltzTraP2 interpolated the bands from 10115 irreducible k-points. The sums over the Fermi surface are at 300 K, without spin–orbit coupling. The plasma frequency is Drude's, unscreened. All electrons are taken to have one mean free path λ, which isn't calculated. Correlations that make electrons heavier are left out."], "values": {"plasma_frequency_eV": 6.46, "rms_fermi_velocity_1e5_m_per_s": 9.48, "resistivity_times_mean_free_path_1e-16_ohm_m2": 11.9, "lowest_plasma_frequency_eV": 6.1, "highest_plasma_frequency_eV": 6.65, "resistivity_times_mean_free_path_along_best_axis_1e-16_ohm_m2": 11.0, "resistivity_times_mean_free_path_along_worst_axis_1e-16_ohm_m2": 13.8}, "structure": {"cell": {"a": 8.279, "b": 11.415, "c": 3.918}, "sites": [["Au", "2a", 0, 0, 0], ["Au", "4f", 0.25, 0.25, 0.5], ["Sn", "4h", 0.2505, 0, 0.5], ["Sn", "4i", 0, 0.2503, 0], ["As", "2b", 0.5, 0, 0]], "relaxed_in": "r²SCAN", "starting_structure": "a calculated one from the Alexandria database"}, "ground_state": {"method": "r²SCAN", "program": "dft", "energy_above_hull_meV_per_atom": 35, "magnetic_order": "none"}, "notes_on_the_results": {"notes": ["The plasma frequency is 6.65 eV along c, 6.62 along b and 6.10 along a, with a root mean square of 6.46. On their own k-mesh, these sums have 0.41 states per eV and atom at the Fermi level.", "The resistivity times λ is 11.0 × 10⁻¹⁶ Ω m² along c, 11.4 along b and 13.8 along a, with a harmonic mean of 11.9."]}, "run_times": {"this_property": ["r²SCAN single point with band energies (8 atoms, 240 k-points, bands at 74 k-points): 16 s on 4 vCPUs (AMD EPYC).", "r²SCAN single point with band energies, 18 runs (8 atoms, 240 k-points): from 11 s (bands at 192 k-points) to 34 s (bands at 1,445 k-points) on 16 vCPUs (AMD EPYC), summing to 7.0 min.", "BoltzTraP2, band interpolation and Boltzmann transport, 4 runs (8 atoms): from 11 s (6 bands, 74 irreducible k-points) to 18 s (7 bands, 1,305 irreducible k-points) on 4 vCPUs (AMD EPYC), summing to 53 s.", "BoltzTraP2, band interpolation and Boltzmann transport, 2 runs (8 atoms, 7 bands): 55 s (3,600 irreducible k-points) and 6.0 min (10,115 irreducible k-points) on 32 vCPUs.", "Together these used 5.6 vCPU-hours."]}}